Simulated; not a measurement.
{"formula": "Er2ZnS4", "space_group": "Pnma", "property": "electric field gradients and quadrupole couplings", "method": {"name": "r²SCAN", "program": "our DFT code", "known_error": "In our tests on 74 crystals, 83 quadrupole couplings of various elements lay typically 10% from the measured ones, and within 25% four times in five, though small ones can be far off."}, "notes": ["The gradients are for atoms at rest. Vzz is the tensor's principal value of largest size. A coupling is the size of eQVzz/h, for the isotope's tabulated quadrupole moment Q (Stone, IAEA, INDC(NDS)-0833, 2021). A site's number counts its element's sites in the structure's order.", "Any hyperfine field from the 4f moments of Er is left out.", "The remaining notes are on the crystal's structure and ground state.", "Er is calculated as trivalent, with its 4f electrons held in the core, so their moment and levels are left out. Its PAW file is pslibrary's, regenerated with an added f projector that was set by agreement with VASP.", "The gap in r²SCAN is usually too narrow, but the 4f levels that are left out, above all Pr's and Tb's, can really lie inside a wide gap, and make the real one narrower still."], "caution": "The crystal's structure or ground state is in some doubt; see the notes after the results.", "values": {"sites": {"Er1": {"Vzz_1e21_V_per_m2": null}, "Er2": {"Vzz_1e21_V_per_m2": null}, "Zn": {"Vzz_1e21_V_per_m2": -1.48, "asymmetry": 0.77, "Vzz_axis": "towards a neighbouring S", "isotope": "67Zn", "quadrupole_coupling_size_MHz": 4.36, "highest_NQR_line_MHz": 1.2}, "S1": {"Vzz_1e21_V_per_m2": 4.23, "asymmetry": 0.47, "isotope": "33S", "quadrupole_coupling_size_MHz": 7.09, "highest_NQR_line_MHz": 3.68}, "S2": {"Vzz_1e21_V_per_m2": 5.5, "asymmetry": 0.28, "isotope": "33S", "quadrupole_coupling_size_MHz": 9.22, "highest_NQR_line_MHz": 4.67}, "S3": {"Vzz_1e21_V_per_m2": 4.37, "asymmetry": 0.35, "isotope": "33S", "quadrupole_coupling_size_MHz": 7.33, "highest_NQR_line_MHz": 3.74}}}, "structure": {"cell": {"a": 13.372, "b": 7.791, "c": 6.27}, "sites": [["Er", "4a", 0, 0, 0], ["Er", "4c", 0.2343, 0.25, 0.4956], ["Zn", "4c", 0.4083, 0.25, 0.9117], ["S", "4c", 0.0701, 0.25, 0.7434], ["S", "4c", 0.4098, 0.25, 0.2751], ["S", "8d", 0.1681, 0.5132, 0.2443]], "relaxed_in": "r²SCAN", "starting_structure": "a calculated one from the Materials Project"}, "ground_state": {"method": "r²SCAN", "program": "our DFT code", "energy_above_hull_meV_per_atom": 13, "magnetic_order_without_4f_moments": "none"}, "notes_on_the_results": {"notes": ["In 10²¹ V/m², Vzz comes out as +3.22 (asymmetry 0.65) at Er1 and +3.88 (asymmetry 0.40) at Er2. That isn't given as a value, since the 4f electrons are frozen as a round shell, which leaves out their own gradient.", "The remaining notes are on the crystal's structure and ground state.", "Learned potentials relaxed some other structures of this formula and put them higher, and DFT didn't calculate them, so one may still be lower."]}, "run_times": {"this_property": ["Our DFT code, r²SCAN single point with electric field gradients (28 atoms, 72 k-points): 35 s on 16 vCPUs (AMD EPYC)."]}}